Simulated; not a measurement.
{"formula": "MnPdAu4", "space_group": "C2/m", "property": "orbital make-up of the electronic states", "method": {"name": "r²SCAN, with Löwdin's projections of the states", "program": "our DFT code", "known_error": "In our tests on 61 crystals, our DFT code and VASP agreed within 0.05 eV on a centre and 1 point on a share nine times in ten, but another choice of orbitals often changes a share by 10 to 60% of itself, and typically moves a centre by 0.1 eV, or by 0.3 for an early metal's d and 0.7 for a metal's p."}, "notes": ["Our DFT code projects the states on free atoms' orbitals, made orthogonal by Löwdin's method, and our own script averages over energy, so counts and shares are approximate.", "A shell's centre is the mean energy of the middle 80% of its filled states, over all its element's atoms, and its marks are the means around their 10% and 90% points. Its count includes its share of the bonds, so a formally empty shell has one too.", "Energies are from the Fermi level, and states are counted down to −12 eV. A shell may have gaps between its marks, so its centre is a mean and needn't be a level. Weight in a distant band can pull a mark far out, and the centre too.", "Densities of states are of both spins, and are converged to about 5%, except beside narrow peaks and in dips. Those at the Fermi level are averaged over about 0.1 eV, so beside a steep edge they take in its tail.", "These states are calculated without spin–orbit coupling, which would split Au 5d.", "The remaining notes are on the crystal's structure and ground state.", "r²SCAN can give a metal moments that are too large, or that the real one lacks, and can choose the wrong order."], "caution": "Some of these results are doubtful; see the notes after them.", "values": {"filled_shells": {"Mn 3d": {"electrons_per_atom": 5.4, "centre_eV": -3.54, "lower_mark_eV": -5.5, "upper_mark_eV": -1.9}, "Pd 4d": {"electrons_per_atom": 9.5, "centre_eV": -2.39, "lower_mark_eV": -5.0, "upper_mark_eV": -1.1}, "Au 5d": {"electrons_per_atom": 9.7, "centre_eV": -4.53, "lower_mark_eV": -6.3, "upper_mark_eV": -2.5}}, "states_at_the_fermi_level_per_eV_per_atom": 0.32, "mean_states_per_eV_per_atom_in_ranges_from_the_fermi_level": {"−1.5 to 0 eV": 0.52, "−0.3 to 0 eV": 0.3, "0 to 0.3 eV": 0.32, "0 to 1.5 eV": 0.37}, "shares_at_the_fermi_level_percent": {"Au 5d": 16, "Pd 4d": 14, "Mn 3d": 13, "the rest": 58}, "states_at_the_fermi_level_per_eV_per_atom_of_its_element": {"Mn 3d": 0.24, "Pd 4d": 0.27, "Au 5d": 0.075}}, "structure": {"cell": {"a": 8.62, "b": 4.869, "c": 5.594, "beta": 120.32}, "sites": [["Mn", "2a", 0, 0, 0], ["Pd", "2c", 0, 0, 0.5], ["Au", "4i", 0.3296, 0, 0.4957], ["Au", "4i", 0.3325, 0, 0.9993]], "relaxed_in": "r²SCAN", "starting_structure": "a calculated one from the Alexandria database"}, "ground_state": {"method": "r²SCAN", "program": "our DFT code", "energy_above_hull_meV_per_atom": 64, "magnetic_order": "antiferromagnetic", "kind_of_order_is_decided_in_this_method": false}, "notes_on_the_results": {"notes": ["Within 1.5 eV of the Fermi level the density of states, per eV and atom and averaged over about 0.1 eV, is highest (1.08) at the lower end of that range. Within 1.5 eV of the Fermi level it is lowest (0.30) at −0.10 eV.", "The rest of the states lies in shells that aren't named, such as most elements' outer s, or in no orbital, as between the atoms. At the Fermi level it is so large that the named shells are a poor description. Most metals' empty p shells aren't projected on, so their neighbours' counts and shares take in part of that weight.", "The remaining notes are on the crystal's structure and ground state.", "The magnetic order is undecided, since the lowest states are too close to rank with confidence."]}, "run_times": {"this_property": ["Our DFT code, r²SCAN single point with density of states (12 atoms, 320 k-points, 1,800-point k-mesh for the density of states, spin-polarised): 2.1 min on 16 vCPUs (AMD EPYC)."]}}